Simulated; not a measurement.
{"formula": "CdZnSe2", "space_group": "Pmn2_1", "property": "band gap under pressure", "method": {"name": "r²SCAN+rVV10, from cells of slightly less and more volume with the shape and atoms relaxed, at 0 K", "program": "dft", "known_error": "In our tests of r²SCAN on nine mostly stiff crystals without moments, the gap's dE/d ln V was on average 1.0 eV from the measured one and its dE/dP 7 meV per GPa, though a soft crystal's error per GPa can be many times that."}, "notes": ["The remaining notes are on the crystal's structure and ground state.", "The gap in r²SCAN+rVV10 is typically 20 to 30% too narrow, by our tests."], "structure": {"cell": {"a": 4.119, "b": 7.26, "c": 6.751}, "sites": [["Cd", "2a", 0, 0.0935, 0], ["Zn", "2a", 0, 0.4228, 0.4973], ["Se", "2a", 0, 0.1042, 0.6106], ["Se", "2a", 0, 0.4351, 0.1325]], "relaxed_in": "r²SCAN+rVV10", "starting_structure": "a calculated one from the Alexandria database"}, "values": {"gap_slope_with_pressure_meV_per_GPa": 46.9, "gap_slope_with_log_volume_eV": -2.79, "least_direct_gap_slope_with_log_volume_eV": -2.79, "hydrostatic_bulk_modulus_GPa": 59.6}, "ground_state": {"method": "r²SCAN+rVV10", "program": "dft", "energy_above_hull_meV_per_atom": 17, "band_gap_eV": 1.32, "magnetic_order": "none"}, "notes_on_the_results": {"notes": ["With 2% less and more volume (steps of 0.02 in ln V), and the shape and atoms relaxed, the pressure changes by +1.24 and −1.14 GPa, which is a bulk modulus of 59.6 GPa. Each 1% of volume changes a by 0.38%, b by 0.29% and c by 0.33%.", "The r²SCAN+rVV10 gap changes by +56 meV when squeezed and by −56 meV when stretched, so dE/d ln V is −2.79 eV and dE/dP is 46.9 meV per GPa.", "The gap stays direct, so the least direct gap has nearly the same slope.", "The remaining notes are on the crystal's structure and ground state.", "Another structure of this formula, one built by analogy in space group I-42d, lies 13 meV per atom below the crystal."]}, "run_times": {"this_property": ["r²SCAN+rVV10 relaxation in a fixed cell, 6 runs (8 atoms, 180 k-points): from 12 s (3 steps) to 52 s (4 steps) on 16 vCPUs, summing to 2.2 min.", "r²SCAN+rVV10 single point with band energies, 3 runs (8 atoms, bands at 54 k-points): from 15 s (54 k-points) to 20 s (48 k-points) on 4 vCPUs, summing to 51 s.", "Together these used 39 vCPU-minutes."]}}